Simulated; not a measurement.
{"formula": "Ni2VSn", "space_group": "Fm-3m", "property": "relaxed structure and ground state", "method": {"name": "MS2", "program": "VASP 6.6.1", "in_general": "The crystal is relaxed with density functional theory in VASP, a plane-wave PAW code, using MS2, a meta-GGA functional, with spin. DFT starts from a learned potential's guess (PET-MAD or PET-OMat) where that lies near the starting structure, and from the starting structure too where the guess goes far. A few collinear magnetic orders are tried wherever a moment survives, and the relaxation keeps the starting symmetry unless such an order lowers it. All this is at 0 K, for perfectly ordered crystals, without zero-point energy, spin–orbit coupling, a Hubbard U or long-range dispersion forces. VASP gives the energies, forces and stresses, and our own optimiser moves the atoms and the cell, with the stress corrected for the finite cutoff. In our tests, runs on one structure settled in states up to 0.17 eV per atom apart, and volumes were up to 8% too small.", "caveats": ["In our tests on magnetic metals, MS2's runs in VASP on one structure settled in states up to 0.17 eV per atom apart."]}, "structure": {"cell": {"a": 5.971}, "sites": [["Ni", "8c", 0.25, 0.25, 0.25], ["V", "4a", 0, 0, 0], ["Sn", "4b", 0.5, 0.5, 0.5]], "relaxed_in": "MS2", "starting_structure": "a measured one from the Crystallography Open Database", "before_relaxation": {"space_group": "Fm-3m", "cell": {"a": 6.035}, "sites": [["Ni", "8c", 0.25, 0.25, 0.25], ["V", "4a", 0, 0, 0], ["Sn", "4b", 0.5, 0.5, 0.5]]}}, "values": {"volume_Å3_per_atom": 13.31, "density_g_per_cm3": 8.95, "formation_energy_eV_per_atom": -0.253, "band_gap_eV": 0.0, "magnetic_order": "antiferromagnetic", "net_spin_moment_μB_per_formula_unit": 0.0, "largest_atomic_spin_moment_μB": 0.91}, "measured": ["Measured at an unlisted temperature: a = 6.035 Å (Dopovidi Akademii Nauk Ukrains'koi RSR, page 1606, 1963; COD 1522212). The relaxed volume is 3.1% smaller."], "notes_on_the_results": {"notes": ["Relaxed Ni₂VSn: space group Fm-3m, 4 atoms in the primitive cell, 13.31 Å³ per atom, 8.95 g/cm³", "Neighbours: Ni has 4 V at 2.59 Å, 4 Sn at 2.59 Å and 6 Ni at 2.99 Å. V has 8 Ni at 2.59 Å and 6 Sn at 2.99 Å. Sn has 8 Ni at 2.59 Å and 6 V at 2.99 Å.", "Formation energy: −0.253 eV per atom, from ferromagnetic fcc Ni (space group Fm-3m), bcc V (space group Im-3m) and white Sn (space group I4_1/amd; MS2 puts this form 101 meV per atom lower than grey Sn).", "Magnetism: antiferromagnetic, with no net moment. Spins are opposed in 2/3 of the V–V pairs at 4.22 Å and in none at 5.97 Å. The spins form alternating (100) layers, 3.0 Å apart. The moments within atomic spheres, whose radii are about 0.4 of each atom's shortest bond and so grow with it, are V ±0.91 μB.", "This is the lowest state found from four collinear starts. On the structure relaxed from parallel spins, rougher runs with fewer k-points give the states these energies in meV per V, by the share of V–V pairs that are opposed: this order (2/3 at 4.21 Å), −39; half at 4.21 Å, −29; parallel (0.3 μB on V), 0; no moments, +461. With each relaxed and with the full k-points, this state lies 37 meV per V below parallel spins.", "This order strains the crystal by up to 0.7%, which is averaged out in the structure above.", "Band gap (MS2): none, so it is a metal. The density of states at the Fermi level, averaged over about 0.1 eV, is 0.49 per eV per atom."]}, "run_times": {"this_calculation": ["VASP, MS2 single point, 10 runs (light settings): from 4.2 min (4 atoms, 432 k-points) to 3.9 h (8 atoms, 256 k-points, spin-polarised) on 4 vCPUs (AMD EPYC), summing to 18 h.", "VASP, MS2 single point (8 atoms, 490 k-points, spin-polarised): 1.7 h on 16 vCPUs (Intel Xeon).", "The learned potential PET-OMat, finite-difference Hessian to precondition DFT's relaxation, 3 runs: from 7 s to 12 s (both of those: 4 atoms) on 4 vCPUs (AMD EPYC), summing to 29 s.", "VASP, MS2 relaxation, 3 runs (spin-polarised): from 33 min (4 atoms, 7×7×7 k-mesh, 3 steps) to 1.9 h (4 atoms, 13×13×13 k-mesh, 5 steps) on 16 vCPUs, summing to 3.6 h.", "VASP, MS2 single point with band energies (8 atoms, 490 k-points, bands at 123 k-points, spin-polarised): 2.8 h on 16 vCPUs (AMD EPYC).", "Together these used 201 vCPU-hours."]}}